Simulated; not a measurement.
{"material": "amorphous Ge₀.₉Mg₀.₁O₁.₉ on GaN", "family": "amorphous insulators on GaN and silicon carbide", "design": {"channel": "GaN", "host": "Ge", "guest": "Mg", "share": 0.1, "nitrogen": 0}, "what": "one cell of amorphous Ge₀.₉Mg₀.₁O₁.₉", "formula": "Mg4Ge36O76", "method": "Quenched from the melt with the learned potential PET-MAD, which also gave the vibrations, and relaxed with its cell in r²SCAN (our DFT code). The gap with vibrations is from one snapshot, so its difference from the gap at rest is noisy. A gap is at Γ. It passes over one filled level for every 20 anions, and up to as many empty ones that are spread over fewer than ten atoms. The optical permittivity is from r²SCAN in VASP.", "check_against_measurements": {"summary": "Barriers for holes were compared with 18 photoemission values from three groups, mostly of simple oxides on GaN. A change of insulator within one group's values was 0.63 eV off, against 1.03 eV for predicting no change, but among the metal oxides alone it was hardly better than predicting no change. Barriers for electrons failed the same check (1.6 eV off, no better than no change), and oxynitrides, the interface's own dipole and the other properties are unchecked.", "properties": {"barrier for holes": {"bar": "missed, with an error in a change of 0.63 eV, where 0.5 was allowed and predicting no change gives 1.03", "least_change_taken_as_resolved": "0.65 eV"}}, "failed": {"barrier for electrons": "an error in a change of 1.63 eV, against a bar of 0.50 and 1.60 for predicting no change"}}, "known_limit": "Against 12 measured cases on GaN and SiC, ten of this method's conduction edges were within about 0.8 eV, as often high as low. MgO's was about 3 eV too low, and that of an oxide of Al and Ti 1.5 eV too high. So a change in the barrier for electrons between insulators was no better than predicting none.", "caveats": ["By our own rule, a cell is partly crystallised if its cations' strongest Bragg peak is over half a perfect crystal's. Glassy ones have 0.15 to 0.4 of it, and some lie between.", "The hybrid's gaps of these glasses can miss those of real films by about 2 eV either way. Silica's is 9.9 eV against a measured 8.9 (Afanas'ev and Stesmans, 2000), and MgO's barriers on GaN are 2.3 eV for holes and 0.1 for electrons, against a measured 1.2 and 2.8 (Supardan and colleagues, 2019)."], "quench_ps": 15.0, "partly_crystallised": false, "density_g_cm3": 3.747, "optical_permittivity_zz": 2.703, "gap_ev": {"r2scan": 3.128, "hse06": 4.281, "dielectric_dependent_pbe0": 6.267, "dielectric_dependent_pbe0_with_vibrations": 5.936}, "cations": {"Ge": {"anions_around": 4.056, "median_bond_angstrom": 1.754}, "Mg": {"anions_around": 5.25, "median_bond_angstrom": 2.118}}, "largest_force_left_ev_angstrom": 0.033, "structure_from_learned_potential": {"lattice_angstrom": [[12.077, 0.0, 0.0], [0.0, 12.077, 0.0], [0.0, 0.0, 12.077]], "sites_fractional": [["O", 0.6035, 0.099, 0.3807], ["Mg", 0.3198, 0.898, 0.0544], ["O", 0.0815, 0.1558, 0.5536], ["Ge", 0.726, 0.0539, 0.4424], ["Ge", 0.6168, 0.2369, 0.8774], ["O", 0.7869, 0.8747, 0.2131], ["O", 0.1754, 0.082, 0.3433], ["Ge", 0.7804, 0.1998, 0.0793], ["Ge", 0.7086, 0.9425, 0.1132], ["O", 0.5234, 0.1234, 0.8694], ["O", 0.5547, 0.7822, 0.8584], ["O", 0.318, 0.8538, 0.6907], ["O", 0.2371, 0.4228, 0.0531], ["O", 0.9824, 0.9859, 0.1677], ["Ge", 0.6615, 0.0774, 0.6908], ["O", 0.7934, 0.7723, 0.8307], ["O", 0.5182, 0.8565, 0.3874], ["Ge", 0.0832, 0.9821, 0.0723], ["O", 0.5286, 0.0773, 0.6351], ["O", 0.9439, 0.5649, 0.592], ["O", 0.6757, 0.9442, 0.7404], ["Mg", 0.9164, 0.9521, 0.3123], ["O", 0.9519, 0.7236, 0.0601], ["Ge", 0.2657, 0.0985, 0.2327], ["O", 0.9185, 0.8581, 0.6448], ["O", 0.7865, 0.5663, 0.1415], ["Ge", 0.471, 0.5181, 0.2963], ["Ge", 0.5686, 0.4415, 0.541], ["O", 0.7351, 0.9111, 0.4143], ["Ge", 0.3314, 0.5413, 0.579], ["O", 0.3037, 0.8973, 0.4605], ["Ge", 0.6775, 0.8557, 0.8534], ["Ge", 0.337, 0.3475, 0.129], ["O", 0.1327, 0.6117, 0.9429], ["O", 0.1665, 0.2912, 0.7521], ["Ge", 0.3034, 0.2979, 0.7914], ["O", 0.3144, 0.2126, 0.9098], ["O", 0.3163, 0.8404, 0.2329], ["O", 0.5844, 0.9235, 0.194], ["O", 0.1413, 0.8518, 0.0235], ["Ge", 0.3942, 0.0937, 0.9296], ["O", 0.7067, 0.1875, 0.7749], ["Ge", 0.2509, 0.9711, 0.7388], ["O", 0.1545, 0.4829, 0.2582], ["Ge", 0.0415, 0.8969, 0.5774], ["O", 0.5557, 0.5047, 0.4085], ["Ge", 0.6598, 0.6293, 0.1734], ["Ge", 0.0662, 0.4978, 0.5951], ["O", 0.1996, 0.6548, 0.1369], ["O", 0.0044, 0.3626, 0.6165], ["O", 0.005, 0.9459, 0.4503], ["O", 0.5566, 0.3618, 0.8406], ["Ge", 0.1506, 0.535, 0.0667], ["Ge", 0.1124, 0.1895, 0.4164], ["O", 0.6958, 0.9379, 0.9726], ["O", 0.0273, 0.7774, 0.8357], ["O", 0.9569, 0.6314, 0.2852], ["O", 0.9672, 0.1768, 0.7621], ["O", 0.3934, 0.1565, 0.4692], ["Ge", 0.0655, 0.7382, 0.9678], ["O", 0.8273, 0.2752, 0.1921], ["O", 0.1304, 0.7792, 0.567], ["O", 0.5626, 0.5217, 0.1835], ["O", 0.5563, 0.2986, 0.5045], ["O", 0.217, 0.0159, 0.1243], ["O", 0.3975, 0.2791, 0.6825], ["O", 0.4239, 0.0445, 0.0603], ["O", 0.836, 0.103, 0.3572], ["O", 0.2931, 0.0922, 0.6732], ["Ge", 0.0601, 0.2391, 0.6716], ["Ge", 0.8679, 0.2483, 0.3307], ["Ge", 0.0828, 0.589, 0.336], ["O", 0.6784, 0.2696, 0.0039], ["O", 0.3515, 0.6808, 0.5528], ["O", 0.8889, 0.9747, 0.8527], ["O", 0.2171, 0.2918, 0.4225], ["O", 0.4511, 0.3539, 0.0433], ["O", 0.6254, 0.7181, 0.0645], ["Ge", 0.4091, 0.153, 0.6123], ["Ge", 0.5095, 0.2129, 0.3976], ["Ge", 0.6477, 0.8488, 0.3109], ["Mg", 0.5292, 0.0891, 0.1903], ["O", 0.6626, 0.7046, 0.2975], ["O", 0.0137, 0.2433, 0.3275], ["O", 0.3906, 0.0362, 0.2809], ["O", 0.4036, 0.6455, 0.286], ["O", 0.8828, 0.1693, 0.9844], ["O", 0.1102, 0.9675, 0.6969], ["O", 0.1794, 0.6951, 0.3553], ["O", 0.0794, 0.0633, 0.9507], ["O", 0.8209, 0.3391, 0.4252], ["O", 0.4931, 0.2375, 0.2585], ["O", 0.0115, 0.5009, 0.0985], ["Ge", 0.4593, 0.4353, 0.9186], ["Ge", 0.2787, 0.7013, 0.2464], ["Ge", 0.3904, 0.9033, 0.3464], ["Ge", 0.2317, 0.4198, 0.3652], ["O", 0.2035, 0.5117, 0.647], ["O", 0.5019, 0.5679, 0.9392], ["O", 0.3356, 0.43, 0.8422], ["O", 0.3301, 0.4889, 0.4427], ["O", 0.3601, 0.4193, 0.2582], ["O", 0.4568, 0.4904, 0.6267], ["O", 0.7524, 0.0908, 0.5776], ["Ge", 0.2732, 0.7993, 0.564], ["Ge", 0.5076, 0.708, 0.975], ["O", 0.691, 0.4674, 0.6009], ["O", 0.1023, 0.4944, 0.448], ["Ge", 0.9227, 0.6073, 0.1419], ["Mg", 0.8372, 0.4388, 0.5516], ["Ge", 0.9104, 0.8463, 0.7869], ["Ge", 0.956, 0.0978, 0.8825], ["O", 0.7014, 0.0892, 0.1358], ["O", 0.3088, 0.9825, 0.8766], ["O", 0.2665, 0.2316, 0.1765], ["O", 0.3888, 0.7594, 0.027]]}, "structure_after_r2scan": {"lattice_angstrom": [[11.931, -0.136, -0.196], [-0.136, 12.312, -0.038], [-0.196, -0.038, 11.856]], "sites_fractional": [["O", 0.6077, 0.1104, 0.3766], ["Mg", 0.3214, 0.898, 0.0532], ["O", 0.0874, 0.1587, 0.5524], ["Ge", 0.7294, 0.0597, 0.4422], ["Ge", 0.6149, 0.2358, 0.8768], ["O", 0.7876, 0.8697, 0.2114], ["O", 0.1754, 0.0903, 0.339], ["Ge", 0.7848, 0.1908, 0.0786], ["Ge", 0.7065, 0.9373, 0.1122], ["O", 0.5146, 0.1276, 0.8604], ["O", 0.5477, 0.7759, 0.8543], ["O", 0.3176, 0.8563, 0.696], ["O", 0.2416, 0.428, 0.0534], ["O", 0.9795, 0.9861, 0.1584], ["Ge", 0.6628, 0.0748, 0.6917], ["O", 0.786, 0.7737, 0.8239], ["O", 0.5173, 0.8588, 0.3911], ["Ge", 0.0841, 0.9784, 0.0675], ["O", 0.534, 0.0879, 0.6216], ["O", 0.9456, 0.5609, 0.5976], ["O", 0.6551, 0.9412, 0.7347], ["Mg", 0.9158, 0.9529, 0.3059], ["O", 0.9523, 0.7201, 0.0554], ["Ge", 0.2697, 0.1038, 0.2306], ["O", 0.914, 0.8483, 0.635], ["O", 0.7836, 0.5702, 0.1393], ["Ge", 0.4729, 0.5244, 0.3028], ["Ge", 0.5679, 0.4431, 0.5488], ["O", 0.7357, 0.9201, 0.4131], ["Ge", 0.3346, 0.5457, 0.586], ["O", 0.3024, 0.8948, 0.4638], ["Ge", 0.6698, 0.8533, 0.8477], ["Ge", 0.3398, 0.3473, 0.1307], ["O", 0.1312, 0.6116, 0.936], ["O", 0.1644, 0.2942, 0.7553], ["Ge", 0.3043, 0.2957, 0.7941], ["O", 0.3116, 0.2122, 0.9151], ["O", 0.3151, 0.8401, 0.2313], ["O", 0.5829, 0.9228, 0.1944], ["O", 0.1434, 0.8499, 0.0258], ["Ge", 0.3914, 0.0957, 0.9318], ["O", 0.7084, 0.1827, 0.7809], ["Ge", 0.248, 0.9697, 0.7403], ["O", 0.1563, 0.4843, 0.257], ["Ge", 0.0395, 0.8888, 0.5721], ["O", 0.5585, 0.5171, 0.4207], ["Ge", 0.6604, 0.6332, 0.1775], ["Ge", 0.0678, 0.4956, 0.5978], ["O", 0.1903, 0.6549, 0.1369], ["O", 0.003, 0.3611, 0.6133], ["O", 0.0081, 0.9394, 0.4429], ["O", 0.5646, 0.3637, 0.845], ["Ge", 0.1496, 0.5336, 0.0616], ["Ge", 0.12, 0.1962, 0.4155], ["O", 0.6906, 0.9365, 0.9685], ["O", 0.0244, 0.7835, 0.8346], ["O", 0.9612, 0.6286, 0.283], ["O", 0.964, 0.176, 0.7567], ["O", 0.388, 0.1529, 0.4672], ["Ge", 0.0675, 0.7359, 0.9659], ["O", 0.8339, 0.2714, 0.1899], ["O", 0.1287, 0.774, 0.567], ["O", 0.5654, 0.5235, 0.1905], ["O", 0.5432, 0.3068, 0.5013], ["O", 0.2198, 0.0182, 0.1211], ["O", 0.3962, 0.2778, 0.6834], ["O", 0.4297, 0.0464, 0.0622], ["O", 0.8432, 0.1063, 0.3606], ["O", 0.2969, 0.0907, 0.6823], ["Ge", 0.0576, 0.2402, 0.6693], ["Ge", 0.8709, 0.2498, 0.3331], ["Ge", 0.0878, 0.5873, 0.3376], ["O", 0.6755, 0.2581, 0.0102], ["O", 0.3563, 0.6839, 0.5673], ["O", 0.8779, 0.9763, 0.8337], ["O", 0.2266, 0.2982, 0.4276], ["O", 0.4558, 0.356, 0.0479], ["O", 0.6224, 0.723, 0.0696], ["Ge", 0.4076, 0.1535, 0.6134], ["Ge", 0.5035, 0.2133, 0.3965], ["Ge", 0.6451, 0.8491, 0.3138], ["Mg", 0.5354, 0.0875, 0.1947], ["O", 0.6629, 0.708, 0.3044], ["O", 0.0183, 0.2559, 0.3314], ["O", 0.3911, 0.0349, 0.2826], ["O", 0.4081, 0.648, 0.278], ["O", 0.8846, 0.1645, 0.9804], ["O", 0.1069, 0.9652, 0.6921], ["O", 0.1889, 0.6911, 0.3599], ["O", 0.0771, 0.0531, 0.9407], ["O", 0.8167, 0.3353, 0.427], ["O", 0.481, 0.2325, 0.254], ["O", 0.0078, 0.5001, 0.0902], ["Ge", 0.4664, 0.435, 0.922], ["Ge", 0.2799, 0.7022, 0.2445], ["Ge", 0.3879, 0.9055, 0.3492], ["Ge", 0.2358, 0.4225, 0.3655], ["O", 0.2073, 0.512, 0.6524], ["O", 0.5055, 0.5676, 0.9431], ["O", 0.3399, 0.4263, 0.8434], ["O", 0.3308, 0.5027, 0.4435], ["O", 0.3642, 0.4193, 0.2638], ["O", 0.4589, 0.4913, 0.636], ["O", 0.759, 0.0878, 0.5829], ["Ge", 0.2734, 0.7966, 0.5671], ["Ge", 0.5031, 0.7068, 0.975], ["O", 0.6942, 0.4563, 0.6136], ["O", 0.1024, 0.4926, 0.4492], ["Ge", 0.9237, 0.6056, 0.1369], ["Mg", 0.8384, 0.4338, 0.5566], ["Ge", 0.905, 0.8453, 0.7799], ["Ge", 0.9517, 0.0937, 0.8751], ["O", 0.7085, 0.0813, 0.138], ["O", 0.3043, 0.9826, 0.8824], ["O", 0.2607, 0.2345, 0.1724], ["O", 0.3842, 0.7577, 0.0252]]}, "run_times": ["r²SCAN and HSE06 on the channel's crystal in our DFT code (4 atoms): 11 s on 16 vCPUs (Intel Xeon).", "melt, quench and vibrations of the glass with PET-MAD, 6 runs (116 atoms): 2,576 to 3,053 s each on 4 vCPUs (AMD EPYC).", "r²SCAN relaxation of the glass in our DFT code, 6 runs (116 atoms): 198 to 528 s each on 16 vCPUs (AMD EPYC, Intel Xeon).", "levels of the glass in our DFT code, once with HSE06 and twice with dielectric-dependent PBE0, 6 runs (116 atoms): 455 to 645 s each on 16 vCPUs (AMD EPYC).", "melt and quench of the insulator on the channel with PET-MAD, 10 runs (296 atoms): 809 to 2,228 s each on 16 vCPUs (AMD EPYC, Intel Xeon).", "r²SCAN relaxation of the stack in our DFT code, 10 runs (386 atoms): 384 to 1,216 s each on 16 vCPUs (Intel Xeon)."]}